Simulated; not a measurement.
{"formula": "CeRu4Sb12", "space_group": "Im-3", "property": "a calculation that gave no result", "of": "relaxed structure and ground state", "method": {"name": "optB88-vdW", "program": "VASP 6.6.1", "in_general": "The crystal is relaxed with density functional theory in VASP, a plane-wave PAW code, using optB88-vdW, a nonlocal van der Waals functional, with spin. DFT starts from a learned potential's guess (PET-MAD or PET-OMat) where that lies near the starting structure, and from the starting structure too where the guess goes far. A few collinear magnetic orders are tried wherever a moment survives, and the relaxation keeps the starting symmetry unless such an order lowers it. All this is at 0 K, for perfectly ordered crystals, without zero-point energy, spin–orbit coupling or a Hubbard U. VASP gives the energies, forces and stresses, and our own optimiser moves the atoms and the cell, with the stress corrected for the finite cutoff."}, "notes": ["Its times may leave out other runs that it had begun."], "structure": {"relaxed_in": null, "starting_structure": "a calculated one from the Materials Project", "before_relaxation": {"space_group": "Im-3", "cell": {"a": 9.377}, "sites": [["Ce", "2a", 0, 0, 0], ["Ru", "8c", 0.25, 0.25, 0.25], ["Sb", "24g", 0, 0.158, 0.3383]]}}, "notes_on_the_results": {"notes": ["The electrons did not reach self-consistency."]}, "run_times": {"this_calculation": ["VASP, optB88-vdW single point (17 atoms, 3×3×3 k-mesh, spin-polarised, light settings): 14 min on 32 vCPUs (Intel Xeon).", "The learned potential PET-OMat, finite-difference Hessian to precondition DFT's relaxation (17 atoms): 7 s on 4 vCPUs (Intel Xeon).", "VASP, optB88-vdW relaxation (17 atoms, 3×3×3 k-mesh, 4 steps): 10 min on 32 vCPUs (Intel Xeon).", "VASP, optB88-vdW single point, with its SCF unconverged, 2 runs (17 atoms, 4×4×4 k-mesh): 32 to 51 min each on 32 vCPUs.", "VASP, check of an input that wasn't run, unfinished: 1 s on 32 vCPUs (AMD EPYC).", "Together these used 57 vCPU-hours."]}}